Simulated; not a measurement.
{"formula": "CaIr3Ge7", "space_group": "R-3c", "property": "optical response and colour of a metal", "method": {"name": "r²SCAN", "program": "dft", "known_error": "In our tests on 21 metals, its reflectance near 633 nm missed the measured one by 4 percentage points in the median, but by 19 to 28 in copper, TiN and AuAl₂, and in an earlier test by 38 in VN."}, "notes": ["The spectrum is that of independent particles, without local fields or spin–orbit coupling. The free electrons' damping isn't calculated, but taken as 0.1 eV. The transitions between bands are smeared by 0.1 eV, and their lifetimes, which would smooth peaks and dips, are left out.", "A reflectance is a flat surface's at normal incidence, and the colour is that of its mirror reflection in daylight. They and ε are means over polarisations. The film is free-standing and has that mean ε, and the sunlight is AM1.5G. The sphere is far smaller than the wavelength, and a value for a range is a mean over photon energy.", "The lowest plasmon is taken as the first energy at which ε₁ rises through zero with an ε₂ under 2, or under 5 if that zero is sharp. The strongest peak of energy loss can lie far higher. Over 8 eV ε₁ often grazes zero, so the plasmon can be many eV wide, and another zero could have counted. Its energy hasn't been tested against measurement."], "structure": {"cell": {"a": 7.88, "c": 20.738}, "sites": [["Ca", "6b", 0, 0, 0], ["Ir", "18e", 0.3188, 0, 0.25], ["Ge", "6a", 0, 0, 0.25], ["Ge", "36f", 0.0146, 0.2087, 0.1361]], "relaxed_in": "r²SCAN", "starting_structure": "a calculated one from the Alexandria database"}, "values": {"unscreened_plasma_energy_of_free_electrons_eV": 2.63, "least_unscreened_plasma_energy_over_polarisations_eV": 2.02, "polarisation_of_plasmon_and_onset": "across c", "lowest_plasmon_eV": 18.65, "interband_onset_eV": null, "reflectance_percent": {"450 nm": 47, "550 nm": 48, "633 nm": 48, "650 nm": 48}, "permittivity_at_633_nm": {"ε1": 15, "ε2": 19}, "interband_ε2": {"0.5 eV": 25, "0.75 eV": 19, "1 eV": 14, "1.25 eV": 18, "1.5 eV": 20, "2 eV": 20, "3 eV": 20, "5 eV": 15}, "colour_CIELAB": {"L*": 75, "a*": 0, "b*": 0, "C*": 0}, "sunlight_absorbed_by_an_opaque_piece_percent": 51, "daylight_through_a_10_nm_film_percent": 21, "width_of_hyperbolic_range_eV": 0.0, "absorption_of_a_small_sphere_in_water_um2_per_um3": {"400 to 700 nm": 8.6, "700 to 1350 nm": 3.5}, "mean_interband_ε2_from_800_to_2500_nm": 18}, "ground_state": {"method": "r²SCAN", "program": "dft", "energy_above_hull_meV_per_atom": 0, "magnetic_order": "none"}, "notes_on_the_results": {"notes": ["The free electrons' plasma energy is 2.63 eV (2.9 across c and 2.0 along c). The plasmon is given for light polarised across c, where the crystal conducts best. That polarisation's ε₁ first rises through zero at 0.68 eV, but with an ε₂ of 19 that is too damped to count as a plasmon. The lowest zero that is sharp, or has little loss, is the plasmon at 18.65 eV.", "Up to 8 eV, the mean ε₂ of the transitions between bands has a local peak of 21 at 1.4 eV. For light polarised across c, the ε₂ of the transitions between bands is already over 1 at 0.3 eV, the lowest energy that is looked at, so no onset is given. A clear window, in which it stays under 1 just above the plasmon, is looked for only where the plasmon lies under 5 eV.", "At 633 nm, depending on the polarisation, it reflects 47% across c and 50% along c, a contrast of 2 points by the unrounded values.", "The absorption of a small sphere of it in water has no strong, clear peak between 0.5 and 5 eV, but rises to 36 μm² per μm³ by 5 eV. The sphere's plasmon needs ε₁ near −3.5 and a small ε₂.", "From 0.38 eV to 0.67 eV, ε₁ is negative for one polarisation and positive for another, and that is the widest of several such stretches. But to count as hyperbolic it has to be larger in size than ε₂ in both, and no such range is 0.05 eV wide. Within that stretch it comes nearest at 0.48 eV, where ε is −13 + 34i across c and 12 + 27i along c."]}, "run_times": {"this_property": ["r²SCAN single point with independent-particle optics (22 atoms, 196 k-points, 310 bands, k·p interpolation between the k-points): 2.5 min on 16 vCPUs (Intel Xeon)."]}}